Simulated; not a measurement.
{"material": "amorphous Ge₂₃Sb₁₁Se₄₂S₂₄", "nominal_atomic_percent": {"Ge": 23.0, "S": 24.0, "Sb": 11.0, "Se": 42.0}, "how_its_cells_were_made": "A learned potential (a NEP) cooled 6 melts of about 99 atoms (starting temperature 1200 K) at 0.7 K/ps, under 0.3 GPa, and another, PET-MAD, annealed them. VASP, in r²SCAN+rVV10 without spin, then relaxed each glass's atoms and volume at 0 K. The melts were cooled under a load, which was chosen to bring six trial glasses near their measured densities. So fast a quench leaves more disorder than a real glass has, and the composition may really crystallise or unmix.", "cell": "Number 2 of 6. One cell's values scatter about the glass's.", "atoms_in_the_cell": {"Ge": 23, "S": 24, "Sb": 12, "Se": 42}, "structure": {"method": "A learned potential's quench, last relaxed in r²SCAN+rVV10 by our DFT code.", "cubic_cell_side_angstrom": 14.31, "positions_angstrom": {"Ge": [[11.22, 10.75, 5.65], [3.92, 7.67, 4.75], [13.83, 4.38, 6.03], [0.78, 11.74, 0.6], [8.05, 12.34, 6.64], [10.04, 4.61, 11.88], [2.16, 6.89, 7.15], [4.73, 11.15, 5.28], [8.81, 6.89, 10.24], [3.06, 3.05, 12.37], [2.36, 2.09, 1.5], [2.91, 8.98, 0.63], [5.37, 10.45, 11.11], [12.54, 1.52, 6.05], [10.66, 5.16, 1.38], [6.44, 13.44, 9.41], [6.62, 13.25, 13.06], [5.81, 2.21, 0.65], [11.55, 1.47, 11.28], [10.11, 13.93, 4.24], [13.4, 10.46, 12.69], [6.92, 3.68, 6.11], [8.67, 2.62, 2.9]], "S": [[1.8, 4.88, 12.39], [10.34, 1.09, 5.91], [7.75, 5.35, 11.37], [9.07, 6.37, 0.33], [7.77, 14.25, 7.85], [3.61, 10.58, 9.76], [13.81, 14.08, 6.58], [1.85, 0.26, 2.71], [4.36, 2.63, 2.32], [1.2, 7.27, 9.1], [0.94, 11.78, 12.68], [7.18, 5.69, 5.27], [2.61, 11.0, 1.61], [3.15, 2.25, 10.27], [13.24, 10.48, 0.65], [0.88, 12.46, 9.06], [4.89, 13.29, 4.64], [8.22, 12.74, 4.48], [6.03, 8.36, 11.18], [10.84, 3.3, 0.14], [7.6, 3.43, 1.09], [4.35, 13.88, 8.55], [1.21, 3.95, 1.89], [4.14, 5.56, 9.72]], "Sb": [[1.75, 4.85, 9.79], [5.33, 3.41, 9.47], [4.54, 7.11, 12.67], [3.12, 5.56, 1.43], [9.13, 6.0, 6.9], [11.59, 9.03, 10.18], [12.88, 8.24, 4.36], [10.59, 8.27, 0.01], [14.25, 0.47, 8.91], [13.16, 2.55, 13.98], [3.09, 13.72, 6.24], [2.88, 12.81, 10.4]], "Se": [[11.75, 0.12, 9.36], [10.31, 8.87, 4.54], [2.17, 1.22, 13.59], [4.34, 5.61, 3.71], [7.33, 11.38, 10.11], [9.38, 8.82, 11.56], [7.12, 1.9, 4.53], [10.9, 6.01, 9.58], [8.89, 12.51, 13.08], [13.3, 9.97, 6.37], [5.91, 14.19, 0.83], [9.19, 11.85, 0.98], [13.42, 8.24, 11.88], [4.92, 11.57, 13.13], [1.84, 4.56, 6.52], [5.04, 9.45, 3.63], [9.95, 0.73, 2.17], [1.46, 7.52, 1.77], [0.05, 13.74, 1.74], [6.21, 0.52, 11.31], [7.73, 7.67, 8.31], [12.4, 6.66, 1.57], [4.79, 3.0, 6.94], [8.43, 3.66, 7.91], [11.8, 11.46, 11.38], [1.6, 8.15, 5.22], [10.08, 11.54, 7.56], [2.58, 8.84, 12.6], [5.29, 3.53, 13.05], [11.89, 12.42, 4.05], [12.47, 6.28, 6.04], [13.58, 2.74, 4.3], [12.19, 0.26, 13.25], [5.13, 8.18, 0.73], [8.61, 9.58, 1.11], [2.54, 11.22, 6.21], [9.4, 2.34, 11.15], [6.36, 10.71, 6.95], [13.19, 3.21, 11.44], [10.05, 4.41, 3.55], [12.66, 3.17, 7.76], [4.49, 7.27, 7.02]]}}, "density": {"method": "The volume that VASP's r²SCAN+rVV10 gave after the learned potential's quench.", "known_error": "It was about 4% under the measured density in 32 chalcogenide glasses and films.", "g_per_cm3": 4.09}, "thermal_conductivity": {"method": "Calculated by the harmonic theory of Allen and Feldman, in r²SCAN+rVV10 without spin, by our plane-wave PAW DFT code. That relaxed the cell's atoms again at its volume, to 0.003 eV/Å, and found its force constants by perturbation theory, at 300 eV and Γ. They were interpolated to 4×4×4 wavevectors, with the long-ranged forces of the Born charges. A mode's diffusivity sums its couplings to the others by the heat flux, and we gave that sum's delta function a Gaussian's standard deviation of 0.45 meV, which is four spacings of the lower half of the modes. The modes have Bose–Einstein statistics, and the structure is frozen at every temperature. Anharmonicity, the long free paths of sound waves, any electrons' heat and a film's interfaces are left out.", "known_error": "It usually reads low, and it failed its check on changes. For about 35 chalcogenide glasses and films at room temperature, it gave a median of about 0.75 of the measured value, and 0.6 to 1.15 for eight in ten. Most bulk selenides read about 0.7, as did Ge₂Sb₂Te₅, the best-measured film, while one laboratory's films and two Te-rich glasses mostly read high. It followed the changes among bulk Ge–Ga–Se glasses, but among like tellurides it did worse than assuming none. Other temperatures are unchecked, and many such glasses soften or crystallise below 600 K.", "at_300_k_w_per_m_k": 0.156, "along_x_y_and_z_at_300_k_w_per_m_k": [0.144, 0.174, 0.15], "by_temperature_w_per_m_k": {"100 K": 0.137, "150 K": 0.147, "200 K": 0.152, "250 K": 0.154, "300 K": 0.156, "400 K": 0.158, "500 K": 0.158, "600 K": 0.159}}, "dielectric_response": {"method": "Perturbation theory in r²SCAN+rVV10 by our DFT code, on one shifted k-point, with the ions' part from the harmonic modes at Γ. One soft mode can dominate that part in a cell.", "known_error": "These weren't checked against measurements, and defect levels in a quenched cell's gap can inflate them. In 99 chalcogenide cells the electronic constant was a median 6% above that of a method in VASP, and the static one 9%.", "electronic_dielectric_constant": 6.56, "static_dielectric_constant": 10.8, "mean_born_charges_e": {"Ge": 2.54, "S": -1.67, "Sb": 2.75, "Se": -1.23}}, "run_times": ["r²SCAN+rVV10 relaxation, perturbation theory with a field and Allen–Feldman sums in our DFT code (101 atoms): 647 s on 16 vCPUs (AMD EPYC)."]}